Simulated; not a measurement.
{"formula": "LaCrGe3", "space_group": "P6_3/mmc", "property": "vacancy", "of": {"defect": "Ge vacancy", "charge": 0}, "method": {"name": "r²SCAN supercell, relaxed in a fixed cell", "program": "dft", "known_error": "In 25 pure metals the vacancy's energy was 0.3 eV from the measured one on average and up to 1.1 eV off; no alloy or metallic compound was checked, and of magnetic compounds only two oxides, whose O vacancies were 0.3 and 0.9 eV too high."}, "notes": ["It is in an antiferromagnetic supercell of 60 atoms that repeats every 10.7 Å.", "The remaining notes are on the crystal's structure and ground state.", "r²SCAN puts the magnetic metals Cr, Fe and Co too low in energy beside many of their compounds, so one that has been made can seem unstable, most of all where that element is among its competing phases.", "r²SCAN can give a metal moments that are too large, or that the real one lacks, and can choose the wrong order."], "caution": "Some of these results are doubtful; see the notes after them.", "values": {"formation_energy_with_its_atom_put_in_its_element_eV": 0.66, "the_same_with_no_atom_moved_eV": 0.87, "element_as": "Ge (space group Fd-3m)", "change_of_net_moment_muB": 1.5}, "structure": {"cell": {"a": 6.2, "c": 5.946}, "sites": [["La", "2c", "1/3", "2/3", 0.25], ["Cr", "2a", 0, 0, 0], ["Ge", "6h", 0.8045, 0.609, 0.25]], "relaxed_in": "r²SCAN", "starting_structure": "a measured one from the Crystallography Open Database"}, "ground_state": {"method": "r²SCAN", "program": "dft", "energy_above_hull_meV_per_atom": 4, "magnetic_order": "antiferromagnetic"}, "notes_on_the_results": {"notes": ["A magnetic order or a slight distortion makes its Ge atoms unlike, and this is the cheapest that was calculated.", "Relaxing moves the nearest atoms: 2 Cr by 0.14 Å outwards; 2 Ge by 0.05 Å inwards.", "A learned potential (PET-OMat) gave DFT its first guesses, and found no other low minimum by pushing the atoms around this vacancy. Also relaxed: another Ge, 0.13 eV higher (its largest move is Cr's 0.11 Å).", "The crystal lies above a mixture that has elemental Ge, so Ge's chemical potential in it may be above the element's, which would raise the energy by as much.", "The remaining notes are on the crystal's structure and ground state.", "In its magnetic order, a distortion shifts atoms by up to 0.01 Å, which is averaged out in the structure that is given."]}, "run_times": {"this_property": ["The learned potential PET-OMat, relaxations of a supercell with a vacancy (59 atoms, 2 defect positions): 26 s on 16 vCPUs (Intel Xeon).", "r²SCAN relaxation in a fixed cell, 3 runs (3×3×3 k-mesh, spin-polarised): from 1.7 min (60 atoms, 4 steps) to 3.4 min (59 atoms, 6 steps) on 16 vCPUs (AMD EPYC), summing to 7.3 min.", "r²SCAN single point, 3 runs (spin-polarised): from 59 s (20 atoms, 540 k-points) to 98 s (59 atoms, 3×3×3 k-mesh) on 16 vCPUs (AMD EPYC), summing to 4.1 min.", "r²SCAN single point (20 atoms, 81 k-points, spin-polarised): 30 s on 4 vCPUs (AMD EPYC).", "r²SCAN single point, 2 runs (59 atoms, 180 k-points, spin-polarised): 5.9 to 6.1 min each on 32 vCPUs (AMD EPYC).", "Together these used 9.6 vCPU-hours.", "Its runs, timed or not, include those on the perfect crystal, but not any shared ones behind its element's energy."]}}